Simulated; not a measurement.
{"formula": "Ta6NiRu5", "space_group": "Immm", "property": "electric field gradients and quadrupole couplings", "method": {"name": "r²SCAN", "program": "our DFT code", "known_error": "In our tests on 74 crystals, 83 quadrupole couplings of various elements lay typically 10% from the measured ones, and within 25% four times in five, though small ones can be far off."}, "notes": ["The gradients are for atoms at rest. Vzz is the tensor's principal value of largest size. A coupling is the size of eQVzz/h, for the isotope's tabulated quadrupole moment Q (Stone, IAEA, INDC(NDS)-0833, 2021). A site's number counts its element's sites in the structure's order.", "Spin–orbit coupling is left out, which can move the gradients at and beside Ta. In our tests it moved some heavy elements' by next to nothing, and Bi's in Bi₂Se₃ by over half.", "The gradient at Ni is less sure than the known error says. In our repeats of gradients over 0.3 × 10²¹ V/m² that passed our other checks, our DFT code's and VASP's sizes differed by over a quarter at 17 of 48 sites of Ni and 12 of 44 of Ir, against 4% of all others."], "caution": "Some of these results are doubtful; see the notes after them.", "structure": {"cell": {"a": 4.241, "b": 6.873, "c": 12.761}, "sites": [["Ta", "4g", 0, 0.2504, 0], ["Ta", "8l", 0, 0.2494, 0.3351], ["Ni", "2b", 0, 0.5, 0.5], ["Ru", "2c", 0.5, 0.5, 0], ["Ru", "4i", 0, 0, 0.1589], ["Ru", "4j", 0.5, 0, 0.3284]], "relaxed_in": "r²SCAN", "starting_structure": "a calculated one from the Alexandria database"}, "values": {"sites": {"Ta1": {"Vzz_1e21_V_per_m2": -2.65, "asymmetry": 0.57, "isotope": "181Ta", "quadrupole_coupling_size_MHz": 203, "highest_NQR_line_MHz": 42.0}, "Ta2": {"Vzz_1e21_V_per_m2": 5.29, "asymmetry": 0.16, "isotope": "181Ta", "quadrupole_coupling_size_MHz": 405, "highest_NQR_line_MHz": 86.6}, "Ni": {"Vzz_1e21_V_per_m2": -0.5, "asymmetry": 0.4, "Vzz_axis": "along c", "isotope": "61Ni", "quadrupole_coupling_size_MHz": 1.96, "highest_NQR_line_MHz": 1.0}, "Ru1": {"Vzz_1e21_V_per_m2": -2.38, "asymmetry": 0.32, "isotope": "101Ru", "quadrupole_coupling_size_MHz": 26.5, "highest_NQR_line_MHz": 7.79}, "Ru2": {"Vzz_1e21_V_per_m2": 3.65, "asymmetry": 0.32, "isotope": "101Ru", "quadrupole_coupling_size_MHz": 40.6, "highest_NQR_line_MHz": 11.9}, "Ru3": {"Vzz_1e21_V_per_m2": 2.39, "asymmetry": 0.19, "isotope": "101Ru", "quadrupole_coupling_size_MHz": 26.6, "highest_NQR_line_MHz": 7.91}}}, "ground_state": {"method": "r²SCAN", "program": "our DFT code", "energy_above_hull_meV_per_atom": 97, "magnetic_order": "none"}, "notes_on_the_results": {"notes": ["By Löwdin's projections, Ni's d orbitals hold 8.79 electrons, and dxy + dx²−y² − (dxz + dyz)/2 − dz² is +0.01, with z along the axis of Vzz. These counts move charge from anions to cations, so they compare only between sites with like neighbours, and to about 0.03 electron. A positive imbalance makes Vzz more positive, but uneven p orbitals, which aren't counted, often outweigh it.", "At Ta1, Ta2, Ru1, Ru2 and Ru3, a coarser mesh of k-points may change the gradient by up to a quarter, or by 0.04 × 10²¹ V/m² where it is small."]}, "run_times": {"this_property": ["Our DFT code, r²SCAN single point with electric field gradients (12 atoms, 1,080 k-points): 31 s on 16 vCPUs (Intel Xeon).", "Our DFT code, r²SCAN single point with electric field gradients (12 atoms, 480 k-points): 61 s on 4 vCPUs (Intel Xeon).", "Our DFT code, r²SCAN single point (12 atoms, 480 k-points): 1.7 min on 4 vCPUs (Intel Xeon).", "Together these used 19 vCPU-minutes."]}}